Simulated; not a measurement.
{"step": "WO2Cl2* → WOCl2* + O*", "covered_by": "W*, 23 in the cell, or 18.5 a nm²", "face": "tetragonal WSi₂(112)", "about": "Part of a network of reactions for the thermal atomic layer deposition of WSi2 on itself. The slab was cut from the crystal at rev-vdW-DF2's lattice (a = 3.226, c = 7.858 Å), and is 8.4 Å thick, with its lowest 57% of atoms held and Si outermost. In rev-vdW-DF2 it had the lowest surface energy of 19 endings of 9 low-index faces that aren't polar, each in its smallest cell, at chemical potentials midway between those of the film's equilibria with its two neighbouring solids. In rev-vdW-DF2's tests of this slab with Cl, CO and an adatom, a finer k-mesh than the energies' moved an energy of adsorption by up to 0.005 eV (0.3%), a wider cell (where the site was the same) by 0.04 eV (2.4%), and more held layers by 0.09 eV (5.5%), where the percentages are of those energies' mean size. Its outer atoms shift off their symmetric places, in patterns that lie within 0.02 eV a cell of one another. The film is taken to be this form of the crystal, though it may grow in another, or be amorphous.", "method": "Plane-wave PAW DFT in our DFT code. rev-vdW-DF2 made the structures and vibrations, from starts that learned potentials proposed, and r²SCAN+rVV10, optB88-vdW and RPBE are single points on those structures. optB88-vdW is close kin to rev-vdW-DF2, so their agreement shows little. RPBE has no dispersion, so it binds large fragments too weakly, to the slab and to each other. A star marks what is adsorbed. Energies are electronic, with no zero-point energy unless they say so. PET-MAD ran with D3 dispersion. The slab is W24Si60, with its lowest 48 atoms held, in a cell of 1.24 nm² by 27.5 Å, with a dipole correction. Its k-mesh is 2×2 shifted for structures and 3×3 for energies, which are extrapolated from a Gaussian smearing of 0.2 eV. Each energy had a search for lower electronic states. rev-vdW-DF2's also tested for a magnet, and the other methods have spin only where it found one. In a bond or a structure the slab's atoms are marked (s) and the layer's (l), and z is from the slab's highest atom under the layer alone. Atoms count as bonded within 1.22 times the sum of their covalent radii plus 0.1 Å, and hollows of different stacking aren't told apart. Wavenumbers are with the slab held still, so by the reduced mass the stretch of a bond to one of its atoms is too low, by up to about half where that atom is much the lighter. The layer is held still too, so the stretch of a heavy atom's bond to one of its light atoms can be several times too low. The layer serves as the surface. Its atoms stay near their places in the lowest arrangement found in which all touch the slab, and none of the slab's moves by over about 1.8 Å. Each energy is taken against that layer alone. Whatever the equation names is added to the whole layer. Whether such a layer would form, or last at a process's temperature, isn't tested here. Each reactant and product is at its lowest found, in a cell of its own with the whole layer.", "the_layer_alone_in_rev-vdW-DF2": {"copies_by_their_bonds": {"W to 1 Si": 8, "W to 5 Si and 2 W": 5, "W to 2 Si": 4, "W to 3 Si and 1 W": 3, "W to 2 Si and 1 W": 2, "W to 5 Si and 1 W": 1}, "contacts_of_bonding_length_between_copies": {"W–W": 73}}, "search": "The learned potential PET-MAD began 18 scans and 40 guesses with the bonds half made, and refined the lowest. DFT tried 2 of its lowest paths, and a lower one may exist. Moves between sites are taken to be faster than the step.", "known_errors": ["Against 15 barriers of small molecules on Ru, Rh, Ir and NiAl, derived from measurements (three are those of functionals that match molecular beams, one of them RPBE), the mean absolute error was 0.41 eV (46% of the mean size) in rev-vdW-DF2, 0.50 (55%) in r²SCAN+rVV10, 0.35 (39%) in optB88-vdW and 0.16 (18%) in RPBE. On average rev-vdW-DF2 put the 7 from the gas 0.56 eV (77%) too low, the 5 splittings on the surface 0.29 eV (31%) too low and the 3 recombinations 0.28 eV (22%) too high. In rev-vdW-DF2, 29 differences between them of over 0.2 eV (0.87 on average) were 58% off, and 86% had the right sign. So rev-vdW-DF2 missed our pass mark (0.2 eV and 25%, with differences under 50% off and 85% right in sign). RPBE met it. Trends between faces are barely tested. No measured case had a halogen, a precursor or a large ligand, or was on Mo or a silicide.", "In all 26 whole reactions that were checked against tabulated enthalpies (of metal halides, carbonyls and RuO₄), all four methods put the way from the gaseous precursor to the film too far uphill, by a mean 1.6 to 1.9 eV a molecule (47% to 57% of the mean size). Their spread doesn't show this error, and how it's shared among the steps is unknown.", "That check is of clean faces. Among spectators only two values were checked, water's binding among O on Ru and CO's barrier to burning among O on Rh (with 0.44 of a layer, against the measured 0.5), and the mean absolute error was 0.18 eV (20% of the mean size) in rev-vdW-DF2, 0.33 (37%) in r²SCAN+rVV10, 0.18 (21%) in optB88-vdW and 0.27 (30%) in RPBE. These are too few for a pass.", "A lower arrangement may exist. A fragment that is no step's reactant has seldom had such a start.", "Of 161 random states and tops on covered faces, a search twice as long from another seed found one lower by over 0.1 eV for 29 (18%), by 1.12 eV at most, and only a higher one for 25. It found one for 1 of the 2 that had none.", "In 14 random cases with no spin in the narrower cells, VASP's r²SCAN+rVV10 gave the saddles' heights over their two ends within 0.008 eV of this program's on average (1.0% of their mean size), and 0.04 eV at worst."], "outcome": "On the lowest proposed path DFT couldn't converge this step's saddle, so the barrier is only an estimate, which may be too high or too low. The top is no stationary point: DFT relaxed it with its reacting coordinates held where PET-MAD's path was highest, and with springs on any other bond within the adsorbate that was about to part. ", "top_above_the_free_molecule_eV": {"clean": {"rev-vdW-DF2": -1.85, "r²SCAN+rVV10": -2.16, "optB88-vdW": -1.95, "RPBE": -0.28}}, "in_rev-vdW-DF2": {"apart": {"WO2Cl2*": "W to 5 W; Cl to 1 W (×2); O to 1 W (×2)"}, "at_the_top": {"bonds_to_the_slab_Å": {"W1–W(l)": [2.47, 2.59, 2.83, 3.08, 3.37], "Cl2–W(l)": [2.47], "Cl3–W(l)": [2.36], "O4–W(l)": [1.93, 2.0], "O5–W(l)": [1.89]}, "own_bonds_Å": {"W1–Cl2": 2.41, "W1–Cl3": 2.84, "W1–O5": 1.93}, "bader_charge_e": -2.25, "bader_charges_e": {"W1": 0.95, "Cl2": -0.58, "Cl3": -0.57, "O4": -1.05, "O5": -1.0}, "work_function_eV": {"the_layer_alone": 4.53, "with_it": 4.69}, "wavenumbers_cm-1": "53 55 78 88 104 164 191 196 249 285 297 373 481 557 643"}}, "notes": ["Past the top further bonds part, to give WOCl* + Cl* + O*, so the path doesn't end at the equation's products."], "doubts": ["Some of these results are doubtful; see the notes after them."], "notes_on_the_results": {"doubts": ["WO2Cl2* moves an atom of the slab or the layer by 0.92 Å, so it doesn't simply lie on the face as that was cut.", "In rev-vdW-DF2 1 of 5 starts of WO2Cl2* didn't stay as they were. The lowest of those became WO2Cl* + Cl*, 0.69 eV above the given state, which may be short-lived.", "On PET-MAD 56 of 112 starts of WO2Cl2* broke up, so it may split as it lands. Its state is only the lowest that stayed whole.", "The top moves an atom of the slab or the layer by 0.96 Å, so it doesn't simply lie on the face as that was cut.", "The layer itself may not last. In rev-vdW-DF2 a structure of it in which a copy rose out of contact with the slab lay 0.14 eV lower, and was set aside."]}, "run_times": ["a search for a fragment's layers with the learned potential PET-MAD (112 atoms): 5,081 s on 16 vCPUs (AMD EPYC).", "anneals by molecular dynamics, and relaxations with a learned potential, and not DFT (107 atoms): 39 s on one shared H100.", "relaxations with a learned potential, and not DFT (107 atoms): 2 s on one shared H100.", "rev-vdW-DF2 relaxation of a slab in our DFT code, 5 runs (107 atoms): 123 to 256 s each on 16 vCPUs (AMD EPYC).", "rev-vdW-DF2 single point on a slab in our DFT code, with a search for lower electronic states, 4 runs (107 to 112 atoms): 27 to 1,072 s each on 16 vCPUs (AMD EPYC, Intel Xeon).", "a search for a fragment's poses with the learned potential PET-MAD (112 atoms): 2,184 s on 16 vCPUs (Intel Xeon).", "a search for a step's saddles with the learned potential PET-MAD (112 atoms): 1,371 s on 16 vCPUs (AMD EPYC).", "rev-vdW-DF2 search for a saddle and its ends in our DFT code, with the learned potential PET-MAD choosing the steps (112 atoms): 9,006 s on 16 vCPUs (Intel Xeon).", "r²SCAN+rVV10 single point on a slab in our DFT code, with a search for lower electronic states, 2 runs (107 to 112 atoms): 216 to 396 s each on 16 vCPUs (AMD EPYC, Intel Xeon).", "optB88-vdW single point on a slab in our DFT code, with a search for lower electronic states, 2 runs (107 to 112 atoms): 53 to 84 s each on 16 vCPUs (AMD EPYC, Intel Xeon).", "RPBE single point on a slab in our DFT code, with a search for lower electronic states, 2 runs (107 to 112 atoms): 47 to 77 s each on 16 vCPUs (AMD EPYC, Intel Xeon).", "rev-vdW-DF2 force constants of an adsorbate by finite differences in our DFT code (112 atoms): 1,393 s on 16 vCPUs (Intel Xeon)."]}